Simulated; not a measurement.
{"formula": "C2H6O6Zn", "space_group": "P2_1/c", "property": "refractive index and optical absorption", "method": {"name": "r²SCAN+rVV10 by independent particles, moved to HSE06's gap, without excitons, local fields, phonons or spin–orbit coupling", "program": "dft", "known_error": "In our tests on 54 crystals with direct gaps over 1.2 eV, it missed the refractive index measured below the gap by 3% on average, while Abbe numbers were about a quarter too high, and absorption near the edge was often only half the measured."}, "notes": ["The onsets share the error of HSE06's gap. In our tests on 19 crystals other than halides to which it gave over 6 eV, HSE06 missed the measured gap, mostly an edge of absorption, by 0.65 eV on average, and was usually too narrow.", "The remaining notes are on the crystal's structure and ground state.", "The gap in r²SCAN+rVV10 is typically 20 to 30% too narrow, by our tests."], "structure": {"cell": {"a": 8.564, "b": 6.955, "c": 9.286, "beta": 98.19}, "sites": [["Zn", "2a", 0, 0, 0], ["Zn", "2d", 0.5, 0, 0.5], ["H", "4e", 0.0356, 0.1543, 0.2719], ["H", "4e", 0.2044, 0.1027, 0.2316], ["H", "4e", 0.172, 0.0408, 0.6197], ["H", "4e", 0.2589, 0.6181, 0.4469], ["H", "4e", 0.2884, 0.1026, 0.9809], ["H", "4e", 0.4061, 0.7394, 0.7426], ["C", "4e", 0.1717, 0.6026, 0.07], ["C", "4e", 0.4771, 0.2043, 0.2135], ["O", "4e", 0.0615, 0.7152, 0.0886], ["O", "4e", 0.0949, 0.1296, 0.1901], ["O", "4e", 0.2173, 0.0122, 0.9225], ["O", "4e", 0.2827, 0.645, -0.0011], ["O", "4e", 0.4088, 0.406, 0.7914], ["O", "4e", 0.4181, 0.2449, 0.5871]], "relaxed_in": "r²SCAN+rVV10", "starting_structure": "a measured one from the Crystallography Open Database"}, "values": {"refractive_index_at_long_wavelengths": 1.55, "electronic_permittivity": 2.4, "refractive_index_at_589_nm": 1.56, "refractive_index_at_589_nm_by_polarisation": {"at 43° from c": 1.53, "along b": 1.54, "at 34° from a": 1.61}, "birefringence_at_long_wavelengths": 0.074, "birefringence_at_589_nm": 0.079, "abbe_number": 65, "onset_of_direct_absorption_at_1_per_μm_eV": 6.79, "onset_above_band_gap_eV": 0.26, "onset_of_direct_absorption_at_10_per_μm_eV": 7.67, "direct_absorption_at_589_nm_per_μm": 0, "efficiency_of_an_ideal_solar_cell_0.5_μm_thick_by_direct_absorption_percent": 0.0}, "ground_state": {"method": "r²SCAN+rVV10", "program": "dft", "energy_above_hull_meV_per_atom": 83, "magnetic_order": "none"}, "notes_on_the_results": {"notes": ["Every transition is moved up by 1.59 eV, which makes the least direct gap 6.57 eV, as in HSE06. The band gap in HSE06 is 6.53 eV, and without phonons nothing is absorbed between the two.", "The transition across r²SCAN+rVV10's least direct gap, at Γ, is weak: its Kane energy 2|p|²/m is 0.02 eV, as a mean over polarisations. The first transition at that point whose mean Kane energy is 1 eV or more lies 1.20 eV higher.", "Some polarisation reaches 1 per μm at 6.72 eV, and at 6.88 eV all of them do, a spread of 0.16 eV. The first polarisation lies along b and the last perpendicular to the ab plane, 90° apart.", "Up to 14 eV, the mean ε₂, smoothed by 0.1 eV, has peaks of 3.1 at 8.5 eV and 2.0 at 12.1 eV."]}, "run_times": {"this_property": ["HSE06 single point with band energies (60 atoms, 12 k-points, bands at 7 k-points): 32 s on 16 vCPUs (AMD EPYC).", "r²SCAN+rVV10 single point with independent-particle optics (60 atoms, 36 k-points, 18-point k-mesh for the optics, 262 bands, k·p interpolation between the k-points): 43 s on 16 vCPUs (AMD EPYC).", "r²SCAN+rVV10 single point with independent-particle optics (60 atoms, 36 k-points, 1 k-point for the optics, 95 empty bands): 28 s on 16 vCPUs (AMD EPYC).", "Together these used 27 vCPU-minutes."]}}